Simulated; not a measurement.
{"formula": "ZrTi7N8", "space_group": "Fm-3m", "property": "Bader charges", "method": {"name": "r²SCAN, with Bader's analysis of the density", "program": "our DFT code", "known_error": "In our tests on over 100 crystals, our DFT code's and VASP's mean charges of an element differed by 0.01 e in the median, and by about 0.3 e at most, in perchlorates, where our DFT code's match a calculation with all the electrons."}, "notes": ["Sites are numbered by element in the order of the structure's list, and are given only where an element's atoms differ by 0.05 e or more.", "A Bader charge is not an oxidation state: in a salt it's usually smaller, and in an alloy it also counts how the atoms share the space.", "Our own script averages the atoms' charges, and gives any maximum of the density on a bond between two like atoms of a non-metal or metalloid to those atoms.", "Electrons between the atoms, as in an electride, count as an atom's unless the density has a maximum there."], "values": {"mean_charges_e": {"Zr": 2.06, "Ti": 1.82, "N": -1.85}, "charges_of_unlike_sites_e": {"Ti1": 1.89, "Ti2": 1.81}, "mean_basin_volumes_Å3": {"Zr": 10.3, "Ti": 7.9, "N": 11.5}}, "structure": {"cell": {"a": 8.569}, "sites": [["Zr", "4a", 0, 0, 0], ["Ti", "4b", 0.5, 0.5, 0.5], ["Ti", "24d", 0, 0.25, 0.25], ["N", "8c", 0.25, 0.25, 0.25], ["N", "24e", 0.2561, 0, 0]], "relaxed_in": "r²SCAN", "starting_structure": "an ordered model of a disordered alloy, made by putting other elements into a structure from the Materials Project or the Crystallography Open Database and relaxing it with the learned potential PET-OMat"}, "ground_state": {"method": "r²SCAN", "program": "our DFT code", "energy_above_hull_meV_per_atom": 33, "magnetic_order": "none"}, "run_times": {"this_property": ["Our DFT code, r²SCAN single point with Bader charges (16 atoms, 11×11×11 k-mesh): 22 s on 4 vCPUs (AMD EPYC)."]}}